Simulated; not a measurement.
{"formula": "BaAgAu2Zn2", "space_group": "P-3m1", "property": "orbital make-up of the electronic states", "method": {"name": "r²SCAN, with Löwdin's projections of the states", "program": "our DFT code", "known_error": "In our tests on 61 crystals, our DFT code and VASP agreed within 0.05 eV on a centre and 1 point on a share nine times in ten, but another choice of orbitals often changes a share by 10 to 60% of itself, and typically moves a centre by 0.1 eV, or by 0.3 for an early metal's d and 0.7 for a metal's p."}, "notes": ["Our DFT code projects the states on free atoms' orbitals, made orthogonal by Löwdin's method, and our own script averages over energy, so counts and shares are approximate.", "A shell's centre is the mean energy of the middle 80% of its filled states, over all its element's atoms, and its marks are the means around their 10% and 90% points. Its count includes its share of the bonds, so a formally empty shell has one too.", "In our tests against measurement (in arXiv:1505.05245 and arXiv:2007.11150), r²SCAN put the d states of Zn and Cd 1.6 to 3.2 eV too high.", "Energies are from the Fermi level, and states are counted down to −12 eV, or −17 for Ba 5p and Zn 3d. A shell may have gaps between its marks, so its centre is a mean and needn't be a level. Weight in a distant band can pull a mark far out, and the centre too.", "Densities of states are of both spins, and are converged to about 5%, except beside narrow peaks and in dips. Those at the Fermi level are averaged over about 0.1 eV, so beside a steep edge they take in its tail.", "The empty d shell of Ba is projected on for the shares, and not for the counts.", "The d shell of Ba is wide enough to take in part of the neighbours' states, so its weight at the Fermi level can be too high.", "These states are calculated without spin–orbit coupling, which would split Au 5d and Ba 5p."], "caution": "Some of these results are doubtful; see the notes after them.", "structure": {"cell": {"a": 4.518, "c": 7.496}, "sites": [["Ba", "1a", 0, 0, 0], ["Ag", "1b", 0, 0, 0.5], ["Au", "2d", "1/3", "2/3", 0.3016], ["Zn", "2d", "1/3", "2/3", 0.6607]], "relaxed_in": "r²SCAN", "starting_structure": "a calculated one from the Alexandria database"}, "values": {"filled_shells": {"Ba 5p": {"electrons_per_atom": 6.0, "centre_eV": -13.85, "lower_mark_eV": -14.0, "upper_mark_eV": -13.7}, "Ag 4d": {"electrons_per_atom": 9.9, "centre_eV": -4.88, "lower_mark_eV": -6.2, "upper_mark_eV": -3.8}, "Au 5d": {"electrons_per_atom": 9.8, "centre_eV": -4.79, "lower_mark_eV": -6.3, "upper_mark_eV": -4.0}, "Zn 3d": {"electrons_per_atom": 10.0, "centre_eV": -7.62, "lower_mark_eV": -7.8, "upper_mark_eV": -6.8}}, "states_at_the_fermi_level_per_eV_per_atom": 0.29, "mean_states_per_eV_per_atom_in_ranges_from_the_fermi_level": {"−1.5 to 0 eV": 0.31, "−0.3 to 0 eV": 0.27, "0 to 0.3 eV": 0.38, "0 to 1.5 eV": 0.46}, "shares_at_the_fermi_level_percent": {"Ba 5d": 23, "Au 5d": 6, "Ag 4d": 2, "the rest": 70}, "states_at_the_fermi_level_per_eV_per_atom_of_its_element": {"Ba 5d": 0.4, "Ag 4d": 0.029, "Au 5d": 0.048, "Zn 3d": 0.003}}, "ground_state": {"method": "r²SCAN", "program": "our DFT code", "energy_above_hull_meV_per_atom": 21, "magnetic_order": "none"}, "notes_on_the_results": {"notes": ["Within 1.5 eV of the Fermi level the density of states, per eV and atom and averaged over about 0.1 eV, is highest (0.69) at +0.40 eV. It stays above half of that from +0.12 to +0.62 eV. Within 1.5 eV of the Fermi level it is lowest (0.26) at −0.05 eV.", "The rest of the states lies in shells that aren't named, such as most elements' outer s, or in no orbital, as between the atoms. At the Fermi level it is so large that the named shells are a poor description. Most metals' empty p shells aren't projected on, so their neighbours' counts and shares take in part of that weight."]}, "run_times": {"this_property": ["Our DFT code, r²SCAN single point with density of states, 2 runs (6 atoms, 405 k-points, 2,601-point k-mesh for the density of states): 12 to 13 s each on 16 vCPUs (AMD EPYC).", "Of these, the runs added for the analysis of the shells (methods run: r²SCAN) used 3.2 vCPU-minutes.", "Of these, the runs added for the analysis of the Fermi level (methods run: r²SCAN) used 3.5 vCPU-minutes.", "A calculation may also rest on runs that weren't added for it."]}}